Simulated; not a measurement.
{"formula": "Ag2CO3", "space_group": "C2/c", "property": "refractive index and optical absorption", "method": {"name": "r²SCAN by independent particles, moved to HSE06's gap, without excitons, local fields, phonons or spin–orbit coupling", "program": "dft", "known_error": "In our tests on 54 crystals with direct gaps over 1.2 eV, it missed the refractive index measured below the gap by 3% on average, while Abbe numbers were about a quarter too high, and absorption near the edge was often only half the measured."}, "notes": ["Local fields, which are strong in a molecule or a molecular ion, would lower the index most along its bonds, and can halve the birefringence, though they hardly changed a carbonate's.", "The onsets share the error of HSE06's gap. In our tests on 80 compounds of Cu or Ag, HSE06 missed the measured gap by 0.35 eV on average, and was usually too narrow.", "The remaining notes are on the crystal's structure and ground state.", "r²SCAN puts Cu's and Ag's filled d levels too high, so such a compound's gap is typically 0.8 to 1.5 eV too narrow, and can close."], "structure": {"cell": {"a": 9.43, "b": 5.965, "c": 6.411, "beta": 120.91}, "sites": [["Ag", "8f", 0.1484, 0.0533, 0.237], ["C", "4e", 0, 0.5338, 0.25], ["O", "4e", 0, 0.7482, 0.25], ["O", "8f", 0.1321, 0.4251, 0.3003]], "relaxed_in": "r²SCAN", "starting_structure": "a calculated one from the Open Quantum Materials Database"}, "values": {"refractive_index_at_long_wavelengths": 1.93, "electronic_permittivity": 3.73, "refractive_index_at_589_nm": 1.99, "refractive_index_at_589_nm_by_polarisation": {"at 14° from c": 1.88, "along b": 2.03, "at 17° from a": 2.06}, "birefringence_at_long_wavelengths": 0.166, "birefringence_at_589_nm": 0.185, "abbe_number": null, "onset_of_direct_absorption_at_1_per_μm_eV": 2.91, "onset_above_band_gap_eV": 1.0, "onset_of_direct_absorption_at_10_per_μm_eV": 4.67, "direct_absorption_at_589_nm_per_μm": 0, "efficiency_of_an_ideal_solar_cell_0.5_μm_thick_by_direct_absorption_percent": 4.9}, "ground_state": {"method": "r²SCAN", "program": "dft", "energy_above_hull_meV_per_atom": 51, "magnetic_order": "none"}, "notes_on_the_results": {"notes": ["Every transition is moved up by 1.27 eV, which makes the least direct gap 2.57 eV, as in HSE06. The band gap in HSE06 is 1.91 eV, and without phonons nothing is absorbed between the two.", "The transition across r²SCAN's least direct gap, at Γ, is weak: its Kane energy 2|p|²/m is 0.12 eV, as a mean over polarisations. No transition at that point up to 3.0 eV higher has a mean Kane energy of 1 eV.", "Direct absorption that is under 1 per μm, but can still matter in a thick piece, begins at the least direct gap of 2.57 eV.", "Some polarisation reaches 1 per μm at 2.61 eV, and at 3.03 eV all of them do, a spread of 0.42 eV. The first polarisation lies at 13° from a and the last at 18° from c, 90° apart. In between, the strongest absorption falls back to 1.2 per μm, at 2.84 eV.", "Up to 10 eV, the mean ε₂, smoothed by 0.1 eV, has a peak of 4.1 at 8.0 eV.", "The mean index rises by 0.0667 from 656 to 486 nm, for an Abbe number of 14.9, which doesn't count, since the crystal absorbs at or near those wavelengths.", "Sunlight (AM1.5G) offers 16.7 mA/cm² above the band gap of 1.91 eV, of which a film 500 nm thick on a mirror, with no reflection at its front, absorbs 3.4 by direct transitions. With only the radiative loss of a perfect absorber with that gap, a film's efficiency would be 4.9%. With so indirect a gap a real film also absorbs with a phonon's help, as silicon does, and could be far more efficient.", "The remaining notes are on the crystal's structure and ground state.", "The crystal lies 51 meV per atom above another structure of this formula, a measured one (COD 1007035) in space group P2_1/m."]}, "run_times": {"this_property": ["HSE06 single point with band energies (12 atoms, 100 k-points, bands at 4 k-points): 14 s on 16 vCPUs (AMD EPYC).", "r²SCAN single point with independent-particle optics (12 atoms, 192 k-points, 96-point k-mesh for the optics, 95 bands, k·p interpolation between the k-points): 36 s on 4 vCPUs (Intel Xeon).", "r²SCAN single point with independent-particle optics (12 atoms, 192 k-points, 1 k-point for the optics, 16 empty bands): 16 s on 4 vCPUs (Intel Xeon).", "Together these used 7.2 vCPU-minutes."]}}